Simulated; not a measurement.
{"formula": "InGeWO6", "space_group": "P4_2nm", "property": "magnetic ground state among collinear orders", "method": {"name": "r²SCAN+U (U = 3 eV on W)", "program": "dft", "known_error": "On oxides and halides with a U in our tests, it told rightly whether a magnet has a net moment or is an antiferromagnet in 158 of 184, missed measured ordered moments by 0.3 μB on average, and gave an order to 10 of 11 that really have none. Its competing phases and elements may have used one too. Put on one zero, their energies agreed within 0.13 meV per atom in nine of ten, but about one magnetic run in fifty ended in another state."}, "notes": ["The moments are spins alone, and a site's is that within a sphere whose radius is about 0.4 of its atom's shortest bond. That holds only a third to three quarters of a 4d or 5d ion's spin.", "The values with spin–orbit coupling rest on a further run, with no atom moved and the spins started along c. All the others leave it out.", "The gap in r²SCAN+U may be too narrow, but a U on Mo or W can also open a gap in a crystal that is really a metal.", "The magnetic orders were compared without spin–orbit coupling, which is strong on W, and can change which is lowest.", "A U can give moments to a compound with one d electron that really has none, as it does the metal SrVO₃, and VO₂, whose ions really pair."], "caution": "Some of these results are doubtful; see the notes after them.", "values": {"magnetic_order": "antiferromagnetic", "kind_of_order_is_decided_in_this_method": true, "net_moment_μB_per_formula_unit": 0.0, "site_moments_μB": {"W": [0.45, -0.45]}, "with_spin_orbit": {"sizes_of_spin_moments_μB": {"W": 0.44}}, "without_it_on_the_same_k_points": {"sizes_of_spin_moments_μB": {"W": 0.45}}, "list_of_orders": [{"order": "the ground state's order (spins opposed in none of the W–W pairs at 4.61 Å and all at 5.71 Å)", "energy_meV_per_magnetic_atom": -8.4}, {"order": "spins opposed in all of the W–W pairs at 4.61 Å and half at 5.71 Å", "energy_meV_per_magnetic_atom": -4.8}, {"order": "spins opposed in half of the W–W pairs at 4.61 Å and half at 5.71 Å", "energy_meV_per_magnetic_atom": -4.7}, {"order": "spins opposed in none of the W–W pairs at 4.61 Å and half at 5.71 Å", "energy_meV_per_magnetic_atom": -4.4}, {"order": "parallel spins", "energy_meV_per_magnetic_atom": 0}]}, "structure": {"cell": {"a": 4.609, "c": 9.372}, "sites": [["In", "2a", 0, 0, 0], ["Ge", "2a", 0, 0, 0.3343], ["W", "2a", 0, 0, 0.6657], ["O", "4c", 0.1799, 0.1799, 0.4962], ["O", "4c", 0.2047, 0.2047, 0.1841], ["O", "4c", 0.2117, 0.2117, 0.825]], "relaxed_in": "r²SCAN+U (U = 3 eV on W)", "starting_structure": "a calculated one from the Alexandria database"}, "ground_state": {"method": "r²SCAN+U", "program": "dft", "energy_above_hull_meV_per_atom": 35}, "notes_on_the_results": {"notes": ["By their coarse meshes of k-points, the list's energies can be several meV off.", "Spins are parallel out to 4.61 Å, and opposed in all of the W–W pairs at 5.71 Å and in none at 6.52 Å. The spins form alternating (001) layers, 4.7 Å apart.", "This is the lowest state found from eight collinear starts. The list's distances and energies, per W, are from rougher runs with fewer k-points, on the structure relaxed from parallel spins. With the full k-points, and relaxed only where that promised a gain, this state lies 8.4 meV per W below parallel spins. Relaxing this order promised next to no gain, so its structure is the one to which the parallel start relaxed. The list leaves out the state without moments, which lies at +743.", "The electrons with a U may settle in several states, and this is the lowest that a search found in this cell."]}}